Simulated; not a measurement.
{"material": "amorphous Al₅₁Si₄₉ oxide", "nominal_atomic_percent": {"Al": 18.58, "O": 63.57, "Si": 17.85}, "how_its_cells_were_made": "The learned potential PET-MAD-S 1.6 cooled 6 melts of about 97 atoms (starting temperature 3500 to 4400 K) at 77 to 96 K/ps, with its pressure corrected to DFT's, to 45% of their starting temperature, and then to 300 K in a few ps. VASP, in r²SCAN+rVV10 without spin, then relaxed each glass's atoms and volume at 0 K. Springs kept the hot anions from pairing. So fast a quench leaves more disorder than a real glass has, and the composition may really crystallise or unmix.", "cell": "Number 1 of 6. One cell's values scatter about the glass's.", "atoms_in_the_cell": {"Al": 18, "O": 63, "Si": 18}, "structure": {"method": "A learned potential's quench, last relaxed in r²SCAN+rVV10 by our DFT code.", "cubic_cell_side_angstrom": 10.88, "positions_angstrom": {"Al": [[6.48, 1.96, 5.94], [6.58, 2.86, 1.72], [9.13, 0.99, 0.31], [7.59, 7.13, 7.74], [5.58, 4.74, 8.84], [4.18, 1.18, 0.3], [3.48, 9.29, 9.4], [4.05, 3.07, 6.83], [7.9, 10.06, 8.55], [7.9, 8.5, 3.06], [10.74, 9.67, 2.06], [7.09, 1.98, 9.88], [4.3, 1.55, 3.59], [3.91, 4.06, 1.47], [7.18, 7.2, 10.27], [3.15, 9.95, 1.72], [10.13, 6.03, 6.35], [2.24, 1.1, 8.53]], "O": [[0.2, 7.31, 0.21], [5.72, 7.67, 0.26], [7.31, 0.75, 5.01], [3.68, 3.8, 8.58], [1.62, 4.96, 3.36], [3.53, 3.28, 3.07], [1.49, 9.25, 1.29], [3.6, 10.82, 8.37], [8.49, 6.66, 0.38], [2.89, 0.31, 4.53], [1.82, 8.81, 9.55], [6.57, 3.42, 9.24], [4.66, 5.48, 10.18], [4.39, 8.23, 8.4], [3.23, 4.42, 5.51], [10.65, 9.02, 5.51], [9.04, 7.42, 6.73], [3.81, 10.15, 0.06], [9.38, 2.8, 8.75], [7.82, 2.85, 6.57], [2.88, 1.86, 10.05], [5.27, 1.77, 7.4], [3.89, 6.83, 6.21], [7.73, 2.09, 0.68], [3.02, 7.33, 0.42], [2.1, 9.12, 5.25], [4.52, 9.29, 5.89], [5.5, 1.01, 9.92], [9.7, 10.51, 1.08], [4.86, 2.4, 5.18], [7.26, 10.08, 2.62], [10.34, 5.73, 2.11], [7.83, 8.37, 9.09], [0.86, 7.33, 3.8], [1.51, 2.69, 4.68], [0.85, 6.79, 6.42], [1.07, 3.55, 9.23], [0.55, 1.06, 8.71], [6.88, 7.1, 2.84], [8.84, 10.02, 7.11], [4.64, 5.75, 1.84], [6.25, 10.32, 7.98], [9.57, 8.22, 2.24], [8.19, 0.54, 9.66], [3.61, 0.79, 1.99], [2.4, 2.13, 7.04], [5.35, 5.54, 4.35], [10.59, 2.97, 6.52], [0.66, 0.57, 5.92], [6.13, 1.66, 2.9], [6.75, 4.42, 2.41], [4.98, 2.81, 0.87], [10.15, 5.41, 4.72], [9.21, 4.99, 7.35], [10.45, 2.09, 0.08], [3.61, 9.0, 3.11], [5.26, 4.59, 6.92], [6.32, 7.53, 6.66], [5.11, 10.77, 4.03], [8.21, 8.82, 4.71], [2.62, 4.2, 0.35], [0.56, 10.49, 3.4], [6.85, 6.07, 8.92]], "Si": [[2.45, 3.87, 4.15], [6.66, 0.26, 3.64], [9.1, 8.93, 6.0], [10.8, 2.38, 9.44], [5.18, 0.5, 8.39], [1.34, 10.56, 4.77], [4.55, 5.46, 5.73], [1.59, 8.11, 0.08], [0.24, 5.83, 3.52], [3.87, 9.77, 4.51], [9.15, 3.39, 7.25], [4.5, 6.64, 0.36], [9.82, 6.94, 1.18], [0.99, 2.13, 6.11], [6.04, 5.76, 2.9], [2.6, 3.53, 9.79], [0.96, 7.92, 5.31], [4.82, 8.03, 6.87]]}}, "density": {"method": "The volume that VASP's r²SCAN+rVV10 gave after the learned potential's quench.", "known_error": "It was 4% from the measured density (root mean square) in 45 oxide glasses and dense films.", "g_per_cm3": 2.58}, "thermal_conductivity": {"method": "Calculated by the harmonic theory of Allen and Feldman, in r²SCAN+rVV10 without spin, by our plane-wave PAW DFT code. That relaxed the cell's atoms again at its volume, to 0.003 eV/Å, and found its force constants by perturbation theory, at 500 eV and Γ. They were interpolated to 4×4×4 wavevectors, with the long-ranged forces of the Born charges. A mode's diffusivity sums its couplings to the others by the heat flux, and we gave that sum's delta function a Gaussian's standard deviation of 1.5 meV, which is four spacings of the lower half of the modes. The modes have Bose–Einstein statistics, and the structure is frozen at every temperature. Anharmonicity, the long free paths of sound waves, any electrons' heat and a film's interfaces are left out.", "known_error": "It usually reads low, and it failed its check on films. For about 55 bulk oxide glasses at room temperature, it gave a median 0.8 of the measured value, and 0.65 to 1.1 for eight in ten. About a quarter of those were measured as diffusivities, which we multiplied by our own heat capacities. For 19 oxide and nitride films the median was 0.8 too, but that range was 0.5 to 1.6, and it predicted the changes between one laboratory's films no better than assuming none. In–Zn and In–Ga–Zn oxides read 0.45 to 0.75, and no oxide of Hf or Zr could be checked. Other temperatures are nearly unchecked, and the cold values can be much lower still, as Si₃N₄'s was at 100 K.", "at_300_k_w_per_m_k": 0.992, "along_x_y_and_z_at_300_k_w_per_m_k": [1.06, 0.954, 0.963], "by_temperature_w_per_m_k": {"100 K": 0.445, "150 K": 0.653, "200 K": 0.803, "250 K": 0.912, "300 K": 0.992, "400 K": 1.1, "500 K": 1.17, "600 K": 1.21}}, "dielectric_response": {"method": "Perturbation theory in r²SCAN+rVV10 by our DFT code, on a shifted 2×2×2 mesh, with the ions' part from the harmonic modes at Γ. One soft mode can dominate that part in a cell.", "known_error": "These weren't themselves checked against measurements. In 356 oxide cells both constants were a median 2% above those of a method in VASP, whose static constant erred by about 25% against measured oxides. That one was 1.6 to 1.8 times too high for five of nine films with much La or Zr, and only 0.4 to 0.6 of the four highest measured constants, those of Nb₂O₅, SrTa₂O₆, LaLuO₃ and a bismuth borate.", "electronic_dielectric_constant": 2.41, "static_dielectric_constant": 5.95, "mean_born_charges_e": {"Al": 2.71, "O": -1.68, "Si": 3.17}}, "run_times": ["r²SCAN+rVV10 relaxation, perturbation theory with a field and Allen–Feldman sums in our DFT code (99 atoms): 364 s on 16 vCPUs (AMD EPYC)."]}